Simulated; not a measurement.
{"formula": "Rb2PuI2Br4", "space_group": "C2/m", "property": "band gap", "method": {"name": "HSE06, without phonons or spin–orbit coupling", "program": "dft", "known_error": "We have no test on such magnets, and in our tests on four magnetic dioxides of actinides HSE06 missed the measured gap by 0.3 eV on average."}, "notes": ["Whether the gap is direct is judged in the zone of the magnetic cell, which is twice as large as the crystal's primitive cell and folds its bands.", "Spin–orbit coupling, which is left out, splits a partly filled f shell, and may change this gap markedly.", "The remaining notes are on the crystal's structure and ground state.", "A partly filled 5f shell has several states in r²SCAN, and a calculation can end in one that is up to 0.1 eV per atom above the lowest, with another gap and another ranking of the magnetic orders. An order of the 5f electrons can distort a crystal far more here than it really does: in our tests it strained a cubic one by 3.5%.", "r²SCAN puts the filled 5f levels of plutonium too high and the empty ones too low, so the real gap may be much wider than r²SCAN's, as it was by 1.5 to 2 eV in our tests of three dioxides.", "r²SCAN+rVV10 can choose the wrong magnetic order, or give one to a crystal that really has none."], "caution": "The crystal's structure or ground state is in some doubt; see the notes after the results.", "values": {"band_gap_eV": 1.9, "gap_type": "indirect", "least_direct_gap_eV": 1.98, "band_gap_with_spin_orbit_eV": null}, "structure": {"cell": {"a": 13.618, "b": 7.654, "c": 7.851, "beta": 122.79}, "sites": [["Rb", "4i", 0.2399, 0, 0.7047], ["Pu", "2a", 0, 0, 0], ["I", "4i", 0.2591, 0, 0.1929], ["Br", "8j", 0.0332, 0.2486, 0.2795]], "relaxed_in": "r²SCAN+rVV10", "starting_structure": "a calculated one from the Alexandria database"}, "ground_state": {"method": "r²SCAN+rVV10", "program": "dft", "energy_above_hull_meV_per_atom": 34, "band_gap_eV": 0.8, "band_gap_with_spin_orbit_eV": 0.72, "magnetic_order": "antiferromagnetic"}, "notes_on_the_results": {"notes": ["HSE06 with spin–orbit coupling isn't set up here for magnets. The change that the coupling makes in r²SCAN+rVV10 would leave a gap of 1.83 eV, but what it does to this partly filled shell there needn't hold in HSE06.", "The remaining notes are on the crystal's structure and ground state.", "The crystal's relaxation began in space group I4/mmm with 9 atoms in the primitive cell, and didn't keep that symmetry.", "The ground state's moments on plutonium are the spins alone, without the orbital moments that spin–orbit coupling brings. The real moments on plutonium, and their order, may be quite different, or they may vanish."]}, "run_times": {"this_property": ["HSE06 single point with band energies, 2 runs (18 atoms, 15 k-points, bands at 5 k-points, spin-polarised): 14 to 17 min each on 32 vCPUs (Intel Xeon).", "PBEsol+U single point, 3 runs (18 atoms, 4 k-points, spin-polarised): 21 to 81 s each on 4 vCPUs (Intel Xeon), summing to 2.2 min.", "PBEsol+U search for the lowest filling of the orbitals (18 atoms, 4 k-points, spin-polarised, light settings): 1.8 min on 4 vCPUs (Intel Xeon).", "Together these used 17 vCPU-hours."]}}